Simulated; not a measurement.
{"film": "amorphous In–Ga oxide (In:Ga = 2:1)", "defect": "an oxygen vacancy", "method": "Plane-wave PAW DFT in VASP 6.6.1, with the potentials In_d, Ga_d_GW, Zn, O and H, at 450 eV, in a periodic amorphous cell of about 72 metal atoms, made self-consistent at the one k-point (¼, ¼, ¼). Each run begins with a rough one in PBEsol, which in a charged cell gives a BRMIX warning, as it starts from neutral atoms. Every run is a single point at a structure that r²SCAN relaxed in our DFT code, in a cell that a learned potential had quenched. A defect's structure is a minimum from a search about one site. It needn't be the lowest there, nor its charge the stable one. The cell has one defect for about 100 O, and a uniform background cancels any charge. Its O are matched to the perfect film's by the least movement, which also names any vacant site, and a distance from the defect is from the nearest of that site and its H. The O K edge is the absorption of X-rays by one O's 1s electron, in the dipole approximation, as the mean of three polarisations. The cell is made self-consistent, without spin, with a whole 1s electron or half of one taken from that O and from the cell, in the meta-GGA r²SCAN or LAK. With that density held, the empty levels are found at four special k-points. A line's energy is its level, plus the cost in total energy of the whole hole in the same functional, plus one constant for each method, which puts crystalline ZnO's highest peak at 537.6 eV, the median of seven published spectra, which span 1.1 eV. Lines are Gaussians, 1 eV wide at half height, and there are no vibrations or excitations of a second electron. Everything is for 528 to 548 eV. The edge is where the cross-section first reaches 0.25 Mb, the mean energy is weighted by it, and a peak is a maximum that stands out by 3% of the highest. An initial-state shift is the depth of r²SCAN's 1s level with no hole, less the mean in the perfect cell. For that, the levels of the half of the atoms that lie furthest from the defect are aligned with the perfect cell's. The O is the hydroxyl's, or at a vacancy the one within 4 Å whose level the vacancy changes most, up or down. It's compared with the O at the same site of the perfect film. A film's spectrum would be the mean over all its O. In, Ga and Zn count as bonded to O within 2.65, 2.35 and 2.5 Å, and to H within 2.45, 2.2 and 2.25, and H to O within 1.3.", "film's_making": "The film is modelled by 8 cubic, periodic and stoichiometric cells of 180 atoms, with no surface and no hydrogen of their own. A learned potential cooled each from a melt, at 10 K/ps from 1,900 to 700 K, at no pressure. r²SCAN relaxed the cells to zero pressure, though a cube keeps a shear stress of about 1 GPa, and aged them: it put a vacancy (neutral, and +2) or a proton at each O, or a hydride beside each metal atom, relaxed, undid that and relaxed again, and kept any form that was over 0.04 eV lower with no O–O or metal–metal bond. A wider search can still find lower ones. A sputtered or ALD film isn't made so, and its structure may differ.", "known_errors": "At three sites in r²SCAN with a whole hole, a 3×3×3 mesh in place of the four k-points changed the cross-section by 1% on average, and moved the edge and peaks by at most 0.1 eV, though a faint peak can come or go. No larger cell was tried, and no second code has repeated a spectrum.", "lab_check": "Six measured peaks of crystalline β-Ga₂O₃, In₂O₃ and Mg(OH)₂ were compared with our nearest ones. On the scale that we had fixed beforehand, from the highest peaks of ZnO and MgO, r²SCAN's with a whole hole were 1.0 eV off on average, or 30% of the peaks' spacing, which misses our bar of 15%. That matched different peaks of MgO, so after seeing the spectra we set the scale here on ZnO alone. On it the miss is 0.5 eV (15%) with a whole hole in either functional, which is no fresh test. Half a hole does as well on the oxides, but gives no separate first peak in the hydroxide. The heights weren't checked, and we found no measured spectrum of a film like these or of a defect.", "series": "O K edges: oxygen vacancies in amorphous In–Ga oxide (In:Ga = 2:1)", "cell": {"name": "cell 4, site 168", "atoms_with_no_defect": "In48 Ga24 O108", "side_Å": 13.19, "film's_density_g/cm³": 6.44}, "charge": "0", "metals_about_the_vacant_site_in_the_perfect_film": "InGa2", "atoms_within_4_Å_of_the_defect_or_described_below,_by_their_numbers_in_this_cell,_xyz_in_Å": "the vacant site: 0.00 0.00 0.00; In 34: 0.93 -0.80 -1.25; Ga 69: 1.27 -0.24 1.32; O 145: -0.25 -1.53 1.92; Ga 71: -1.98 -0.92 1.60; O 115: -0.77 -0.48 -2.60; O 170: 2.14 1.42 1.18; O 87: -2.08 0.86 1.85; O 72: 0.00 -2.86 -0.85; Ga 55: -2.22 0.54 -1.94; O 116: 0.08 3.19 -0.01; O 91: -3.21 0.12 -0.43; O 146: 3.08 -0.36 -0.93; O 176: 2.54 -1.87 1.09; O 150: -1.86 2.28 -2.04; In 42: 0.15 2.97 -2.05; O 126: -2.71 -2.33 0.65; O 147: 1.91 0.06 -3.09; O 168: 1.91 -0.22 3.12; In 21: 1.06 -3.43 1.03; O 125: 2.29 2.64 -1.68; Ga 64: -1.74 -3.58 -0.34", "about_this_form": ["This form is a minimum in r²SCAN, but not in HSE06. Relaxing it in HSE06 in our DFT code led to another structure, with a move of 0.8 Å and a formation energy about 0.1 eV lower. All values here, HSE06's included, are at r²SCAN's structure.", "In r²SCAN this form's highest filled level lies over the conduction edge or within 0.3 eV of it, so in a larger cell the band may take its electrons."], "O": "atom 145", "is": "the most changed O within 4 Å", "neighbours_(and_how_many_O_each_metal_has)": "Ga at 1.86 Å (4 O), Ga at 2.08 Å (4 O), In at 2.13 Å (5 O), In at 2.47 Å (6 O)", "from_the_defect_Å": 2.46, "in_the_perfect_film": "Ga at 1.94 Å (5 O), Ga at 2.07 Å (5 O), In at 2.08 Å (5 O), In at 2.36 Å (6 O)", "moved_from_there_Å": 0.08, "initial-state_shift_in_r²SCAN_eV": 0.47, "of_which_the_change_from_the_perfect_film_eV": 0.54, "absorption_in_the_perfect_film": {"cross-section_in_Mb_at_every_0.5_eV_from_528_eV": {"r²SCAN, whole hole": "0.00 0.00 0.00 0.00 0.00 0.01 0.05 0.12 0.27 0.51 0.72 0.79 0.89 0.97 0.86 0.73 0.64 0.61 0.63 0.65 0.64 0.62 0.66 0.74 0.80 0.85 0.85 0.77 0.58 0.43 0.37 0.34 0.29 0.26 0.25 0.27 0.30 0.32 0.34 0.34 0.34", "r²SCAN, half a hole": "0.00 0.00 0.00 0.00 0.01 0.03 0.08 0.15 0.31 0.53 0.69 0.74 0.85 0.97 0.97 0.85 0.70 0.71 0.76 0.76 0.71 0.72 0.76 0.79 0.88 1.01 1.15 1.06 0.78 0.61 0.54 0.44 0.36 0.31 0.32 0.33 0.35 0.38 0.40 0.40 0.39", "LAK, whole hole": "0.00 0.00 0.00 0.00 0.00 0.02 0.06 0.14 0.29 0.52 0.70 0.78 0.87 0.94 0.83 0.70 0.62 0.58 0.60 0.62 0.61 0.58 0.62 0.70 0.76 0.81 0.81 0.75 0.59 0.44 0.37 0.34 0.29 0.26 0.26 0.28 0.30 0.32 0.33 0.32 0.33"}, "peaks_in_eV_(and_Mb)": {"r²SCAN, whole hole": "534.5 (0.97), 537.7 (0.65), 540.8 (0.86)", "r²SCAN, half a hole": "534.8 (0.98), 537.2 (0.77), 541.1 (1.16)", "LAK, whole hole": "534.4 (0.95), 537.6 (0.62), 540.8 (0.82)"}, "edge_eV": {"r²SCAN, whole hole": 531.94, "r²SCAN, half a hole": 531.84, "LAK, whole hole": 531.9}, "mean_energy_eV": {"r²SCAN, whole hole": 538.65, "r²SCAN, half a hole": 538.94, "LAK, whole hole": 538.66}}, "absorption_with_the_defect": {"cross-section_in_Mb_at_every_0.5_eV_from_528_eV": {"r²SCAN, whole hole": "0.00 0.00 0.00 0.00 0.00 0.02 0.11 0.24 0.34 0.53 0.82 1.00 0.85 0.65 0.58 0.75 0.81 0.71 0.68 0.72 0.82 0.84 0.75 0.68 0.63 0.63 0.63 0.58 0.51 0.46 0.41 0.37 0.34 0.32 0.30 0.27 0.28 0.28 0.29 0.29 0.28", "r²SCAN, half a hole": "0.00 0.00 0.00 0.00 0.02 0.08 0.15 0.22 0.38 0.60 0.89 1.00 0.84 0.65 0.70 0.86 0.83 0.79 0.78 0.86 0.92 0.92 0.89 0.84 0.85 0.88 0.84 0.75 0.67 0.61 0.53 0.46 0.43 0.40 0.34 0.33 0.33 0.33 0.33 0.32 0.32", "LAK, whole hole": "0.00 0.00 0.00 0.00 0.00 0.04 0.14 0.26 0.35 0.54 0.82 0.95 0.79 0.63 0.61 0.75 0.73 0.66 0.64 0.68 0.78 0.79 0.72 0.67 0.63 0.62 0.61 0.55 0.49 0.45 0.41 0.37 0.33 0.31 0.29 0.28 0.28 0.28 0.28 0.28 0.27"}, "peaks_in_eV_(and_Mb)": {"r²SCAN, whole hole": "533.5 (1.00), 535.8 (0.82), 538.3 (0.85)", "r²SCAN, half a hole": "533.4 (1.00), 535.6 (0.87), 538.2 (0.93), 540.4 (0.88)", "LAK, whole hole": "533.4 (0.95), 535.7 (0.77), 538.2 (0.80)"}, "edge_eV": {"r²SCAN, whole hole": 531.57, "r²SCAN, half a hole": 531.61, "LAK, whole hole": 531.47}, "mean_energy_eV": {"r²SCAN, whole hole": 538.41, "r²SCAN, half a hole": 538.63, "LAK, whole hole": 538.4}}, "change_from_the_perfect_film_eV": {"edge": {"r²SCAN, whole hole": -0.37, "r²SCAN, half a hole": -0.24, "LAK, whole hole": -0.43}, "mean energy": {"r²SCAN, whole hole": -0.24, "r²SCAN, half a hole": -0.31, "LAK, whole hole": -0.26}}, "run_times": ["r²SCAN ground state, with core levels and field gradients, in VASP, 2 runs (179 to 180 atoms): 697 to 1,107 s each on 16 vCPUs (AMD EPYC, Intel Xeon).", "r²SCAN single point with a core hole, and its absorption at that density, in VASP, 2 runs (179 to 180 atoms): 2,864 to 2,898 s each on 16 vCPUs (AMD EPYC, Intel Xeon).", "r²SCAN single point with half a core hole, and its absorption at that density, in VASP, 2 runs (179 to 180 atoms): 2,924 to 4,733 s each on 16 vCPUs (AMD EPYC, Intel Xeon).", "LAK single point with a core hole, and its absorption at that density, in VASP, 2 runs (179 to 180 atoms): 2,994 to 3,126 s each on 16 vCPUs (AMD EPYC).", "LAK ground state, with core levels and field gradients, in VASP, 2 runs (179 to 180 atoms): 707 to 1,147 s each on 16 vCPUs (AMD EPYC, Intel Xeon)."]}